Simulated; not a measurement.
{"formula": "Ba3Lu4O9", "space_group": "R32", "property": "electronic permittivity and Born charges", "method": {"name": "HSE06 perturbation theory, with the ions held, on the structure from r²SCAN", "program": "dft", "known_error": "In our tests of HSE06 on 19 crystals without moments, the electronic permittivity was typically 2% from the measured one, and at worst 35% too low."}, "notes": ["The indices and the reflectance, at normal incidence, hold well below the gap and above the vibrations, and the polarisability is by Clausius and Mossotti's relation. A single permittivity is a mean over directions, and the single index and the reflectance follow from the mean electronic permittivity. The principal indices are listed lowest first, and the birefringence is their spread.", "Tensors have x along a and y in the plane of a and b, and a Born tensor is that of the atom at its site's listed position, with a row for each direction of the field. An element's sites are numbered in the structure's order.", "The structure's stability wasn't tested in HSE06.", "The remaining notes are on the crystal's structure and ground state.", "The gap in r²SCAN is typically 20 to 30% too narrow, by our tests."], "values": {"electronic_permittivity": 3.76, "refractive_index": 1.94, "principal_refractive_indices": [1.928, 1.928, 1.961], "birefringence": 0.034, "reflectance_below_the_gap": 0.102, "electronic_polarisability_Å3_per_formula_unit": 29.6, "electronic_permittivity_tensor": [[3.72, 0, 0], [0, 3.72, 0], [0, 0, 3.85]], "born_charges_e": [{"site": "Ba1", "mean": 2.76, "tensor": [[2.93, 0, 0], [0, 2.93, 0], [0, 0, 2.41]]}, {"site": "Ba2", "mean": 2.69, "tensor": [[2.83, -0.01, 0], [0.01, 2.83, 0], [0, 0, 2.41]]}, {"site": "Lu1", "mean": 3.31, "tensor": [[3.06, 0.01, 0], [-0.01, 3.06, 0], [0, 0, 3.82]]}, {"site": "Lu2", "mean": 3.78, "tensor": [[3.58, -0.04, 0], [0.04, 3.58, 0], [0, 0, 4.19]]}, {"site": "O1", "mean": -2.58, "tensor": [[-2.1, 0, 0], [0, -3.04, -0.37], [0, -0.54, -2.61]]}, {"site": "O2", "mean": -2.43, "tensor": [[-2.6, -0.48, 0.48], [-0.48, -2.12, 0.16], [0.48, 0.08, -2.57]]}]}, "structure": {"cell": {"a": 6, "c": 24.89}, "sites": [["Ba", "3a", 0, 0, 0], ["Ba", "6c", 0, 0, 0.4183], ["Lu", "6c", 0, 0, 0.157], ["Lu", "6c", 0, 0, 0.2819], ["O", "9d", 0.5498, 0, 0], ["O", "18f", 0.0122, 0.4611, 0.4436]], "relaxed_in": "r²SCAN", "starting_structure": "a calculated one from the Open Quantum Materials Database"}, "ground_state": {"method": "r²SCAN", "program": "dft", "energy_above_hull_meV_per_atom": 8, "magnetic_order": "none"}, "notes_on_the_results": {"notes": ["The remaining notes are on the crystal's structure and ground state.", "The crystal lies 8 meV per atom above another structure of this formula, one from the Materials Project in space group R3."]}, "run_times": {"this_property": ["HSE06 single point (16 atoms, 16 k-points): 43 s on 16 vCPUs (AMD EPYC).", "HSE06 DFPT permittivity and Born charges with their ground state (16 atoms, 16 k-points): 2.7 min on 16 vCPUs (AMD EPYC).", "Together these used 55 vCPU-minutes."]}}